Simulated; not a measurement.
{"formula": "NaMgF3", "space_group": "Pnma", "property": "the elastic constants, and the bulk, shear and Young's moduli", "method": {"name": "small strains, starting from the crystal as relaxed in vdW-DF3-opt2", "program": "VASP 6.6.1", "run_in": "vdW-DF3-opt2", "as_run": ["VASP strained the relaxed crystal, in vdW-DF3-opt2."], "in_general": "The cell is strained slightly along each independent direction, its atoms are relaxed, and the elastic constants are read from the stresses, in the ground state's own method and magnetic order. The moduli are Hill's means for a dense polycrystal at 0 K. They say how a perfect crystal gives at first, and nothing of when it yields or breaks. Our DFT code, VASP or ABINIT gives the forces and stresses, and our own scripts fit the constants to them. Outside our DFT code they also relax the atoms, and they correct VASP's stress for its cutoff."}, "notes": ["VASP strained the relaxed crystal, in vdW-DF3-opt2."], "values": {"bulk_modulus_in_GPa": 73, "shear_modulus_in_GPa": 44, "Young's_modulus_in_GPa": 110}, "structure": {"cell": {"a": 5.517, "b": 7.671, "c": 5.352}, "sites": [["Na", "4c", 0.0514, 0.25, 0.4863], ["Mg", "4a", 0, 0, 0], ["F", "4c", 0.4681, 0.25, 0.5964], ["F", "8d", 0.204, 0.5505, 0.7009]], "relaxed_in": "vdW-DF3-opt2", "starting_structure": "a measured one from the Crystallography Open Database"}, "notes_on_the_results": {"notes": ["Elastic constants in GPa (atoms relaxed under strains of about 1%, x along a and y in the plane of a and b): C₁₁ = 141, C₁₂ = 42.0, C₁₃ = 51.2, C₂₂ = 137, C₂₃ = 37.0, C₃₃ = 120, C₄₄ = 39.5, C₅₅ = 46.5, C₆₆ = 45.0.", "A polycrystal, by Hill's mean: bulk modulus 72.9 GPa, shear modulus 43.8 GPa, Young's modulus 110 GPa, Poisson's ratio 0.25."]}, "run_times": {"this_calculation": ["The learned potential PET-OMat, finite-difference Hessian to precondition DFT's relaxation, 7 runs (20 atoms): 13 to 18 s each on 4 vCPUs (AMD EPYC), summing to 1.9 min.", "VASP, vdW-DF3-opt2 relaxation in a fixed cell for the elastic constants, 7 runs (20 atoms, 90 k-points, 2 steps): 1.9 to 4.2 min each on 32 vCPUs, summing to 20 min.", "Together these used 11 vCPU-hours."]}}